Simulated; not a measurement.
{"formula": "VCoB3", "space_group": "Cmcm", "property": "plasma frequency and Fermi velocity", "method": {"name": "r²SCAN", "program": "The DFT code and BoltzTraP2 26.3.1", "known_error": "In our tests on 28 metals, its plasma frequencies missed the measured ones by 13% in the median and were mostly too high, most of all in the magnets Fe and FeSn, at 1.7 and 2.6 times the measured."}, "notes": ["BoltzTraP2 interpolated the bands from 468 irreducible k-points. The sums over the Fermi surface are at 300 K, without spin–orbit coupling. The plasma frequency is Drude's, unscreened. All electrons are taken to have one mean free path λ, which isn't calculated. Correlations that make electrons heavier are left out."], "values": {"plasma_frequency_eV": 3.63, "rms_fermi_velocity_1e5_m_per_s": 3.39, "resistivity_times_mean_free_path_1e-16_ohm_m2": 13.8, "lowest_plasma_frequency_eV": 2.7, "highest_plasma_frequency_eV": 4.11, "resistivity_times_mean_free_path_along_best_axis_1e-16_ohm_m2": 10.6, "resistivity_times_mean_free_path_along_worst_axis_1e-16_ohm_m2": 29.3}, "structure": {"cell": {"a": 2.989, "b": 17.372, "c": 2.965}, "sites": [["V", "4c", 0, 0.0747, 0.25], ["Co", "4c", 0, 0.7959, 0.25], ["B", "4c", 0, 0.3751, 0.25], ["B", "4c", 0, 0.475, 0.25], ["B", "4c", 0, 0.6796, 0.25]], "relaxed_in": "r²SCAN", "starting_structure": "a calculated one from the Materials Project"}, "ground_state": {"method": "r²SCAN", "program": "dft", "energy_above_hull_meV_per_atom": 0, "magnetic_order": "none"}, "notes_on_the_results": {"notes": ["The plasma frequency is 4.11 eV along c, 3.93 along a and 2.70 along b, with a root mean square of 3.63.", "The resistivity times λ is 10.6 × 10⁻¹⁶ Ω m² along c, 11.3 along a and 29.3 along b, with a harmonic mean of 13.8."]}, "run_times": {"this_property": ["r²SCAN single point with band energies (10 atoms, 640 k-points, bands at 179 k-points): 23 s on 4 vCPUs (AMD EPYC).", "r²SCAN single point with band energies, 2 runs (10 atoms, 640 k-points): 5 s (bands at 468 k-points) and 8 s (bands at 320 k-points) on 16 vCPUs (AMD EPYC).", "BoltzTraP2, band interpolation and Boltzmann transport, 2 runs (10 atoms, 5 bands): 4 s (179 irreducible k-points) and 4 s (468 irreducible k-points) on 4 vCPUs (AMD EPYC).", "Together these used 5.5 vCPU-minutes."]}}